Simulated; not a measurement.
{"formula": "Ga3Al2P3S3", "space_group": "Pmm2", "property": "point defect", "of": {"defect": "F on S's site", "site": ["S", "1b", 0, 0.5, 0.2175]}, "method": {"name": "r²SCAN supercell at one k-point, searched from several starting structures in PBEsol, corrected for its size, and set against HSE06's band edges", "program": "VASP 6.6.1, with our DFT code for the band edges and the permittivity, and pydefect 0.10.1 for the correction"}, "notes": ["Charges from +1 to −1 were calculated, in a supercell of 66 atoms whose images lie 10.8 Å apart. There, at one mean-value k-point, away from Γ, VASP relaxed eleven defect structures with PBEsol, and then, with r²SCAN, the best at each charge that the defect held. A relaxation stops, often at its first step in the second functional, once it is predicted to gain under 4 meV more in the first or 8 meV in the second, and that gain is counted. One that runs out of steps may have up to 50 meV left. The size correction (after Kumagai and Oba) uses a static permittivity of 8.6 to 10.1 by axis. Of two sites it is on the one that is lowest at a charge of +1, by 1.39 eV in PBEsol. Its other charges were started only there, and on another site its levels may differ.", "The remaining notes are on the crystal's structure and ground state.", "The gap in r²SCAN is typically 20 to 30% too narrow, by our tests."], "caution": "Some of these results are doubtful; see the notes after them.", "values": {"host_band_gap_eV": 2.67, "stable_charges": null, "transition_levels": [{"charges": "+1/0", "above_valence_band_eV": null, "below_conduction_band_eV": null}, {"charges": "0/-1", "above_valence_band_eV": null, "below_conduction_band_eV": null}], "formation_energy_with_fermi_level_at_valence_band_top_eV": {"+1": -0.69, "0": null, "-1": 3.93}, "formation_energy_with_fermi_level_in_mid_gap_eV": null, "growth_for_these_energies": {"favours_the_defect": "most", "chemical_potentials_from_elements_at_0_K_eV": {"F": -5.01, "S": -1.78}, "in_equilibrium_with": ["the phases into which the crystal would decompose, in its place", "elemental Ga", "solid Al₂S₃ from the Materials Project", "solid GaP from the Materials Project", "solid AlF₃ from the Materials Project", "solid AlP from the Materials Project"]}, "unpaired_electrons": {"+1": 0, "0": 1, "-1": 0}}, "structure": {"cell": {"a": 3.784, "b": 11.364, "c": 5.423}, "sites": [["Ga", "1a", 0, 0, 0], ["Ga", "2h", 0.5, 0.1678, 0.492], ["Al", "2g", 0, 0.344, 0.9824], ["P", "1c", 0.5, 0, 0.7445], ["P", "2g", 0, 0.1737, 0.2393], ["S", "1b", 0, 0.5, 0.2175], ["S", "2h", 0.5, 0.3362, 0.7348]], "relaxed_in": "r²SCAN", "starting_structure": "a calculated one, made by putting other elements into a structure from the Materials Project or the Crystallography Open Database and relaxing it with the learned potential PET-OMat"}, "ground_state": {"method": "r²SCAN", "program": "our DFT code", "energy_above_hull_meV_per_atom": 37, "magnetic_order": "none"}, "notes_on_the_results": {"notes": ["Aligned by the mean electrostatic potential, HSE06's valence-band top lies 0.35 eV below r²SCAN's, and its conduction-band bottom 0.11 eV above r²SCAN's, whose gap is 2.21 eV with the supercell's settings. Unless it is said below, a deep level stays put while those edges move, so its depth changes by that edge's shift.", "At a charge of +1, it has 2 Al at 1.86 Å, where S had 2 Al at 2.18 Å, and lies 0.9 Å off the site. At a charge of −1, it has 1 Al at 1.69 Å, where S had 2 Al at 2.18 Å (of which 1 Al is now 3.13 Å away), and lies 1.2 Å off the site. At a charge of 0 the defect has the localised electron. 36% of its orbital is on one Ga, with 20% in all on two P and 14% in all on two Al nearby. The Ga's 4 bonds to P, of 2.34 to 2.42 Å, lengthen by 0.04 Å.", "These energies put the crystal 37 meV per atom above its competing phases of other formulas, so it is taken as level with them, which narrows the chemical potentials' range or fixes them.", "The following capture's numbers are only for information, and aren't settled, since the energy of one of its two charges isn't. At a charge of 0 the defect can capture a hole from the valence-band top, which frees 2.24 eV. The atoms then move, by 2.1 amu^½ Å in mass-weighted distance, and give 0.32 eV to phonons, so the emission peaks at 1.93 eV. Of that relaxation, 0.08 eV is the correction for the cell's size, mostly for the ions' polarisation beyond it. The motion and its forces are only those within the cell. By the forces that set off that motion, the phonons' mean energy is 40 meV, and so the Huang–Rhys factor is 7.9. That makes the band 0.26 eV wide at half its height in the cold, and 0.33 eV at 300 K. The two states' parabolas cross 2.9 eV up, which is the classical barrier to capture without light. Any error in HSE06's gap passes into these energies.", "At a charge of 0 the electron is loosely trapped. In our tests such ones came out up to 1.1 eV deeper than in HSE06, so that charge's energy and levels aren't settled. That charge may be the lowest in mid-gap, so the energy there isn't settled.", "These numbers aren't settled, and are only for information. The charges that came out stable are +1, 0 and −1. With the Fermi level at the valence-band top, the formation energy came out at 1.55 eV at a charge of 0. A localised carrier's energy is from an orbital of the distorted cell without it, and moves with its band edge from r²SCAN to HSE06. Counted from the valence-band top, the runs put the level (+1/0) at 2.24 eV and the level (0/−1) at 2.38 eV. In mid-gap the formation energy came out at 0.64 eV.", "F₂ is taken as no richer than at 1000 K and 1 bar, and all else is at 0 K. With the Fermi level less than 0.69 eV above the valence-band top its energy is below zero, so it would form until it had pushed the Fermi level back.", "Only the nearest neighbours are listed, so longer bonds may be left out. HSE06 often makes so wide a gap too narrow, by a few tenths of an eV or, in the widest, by over 2 eV, so levels may lie further from one edge or both than is given, and one just inside the true gap may be missed. The edges' error also passes into the formation energies of charged states, and of those with a shallow or localised carrier."], "on_the_method": {"known_error": "Twenty donors' levels were 0.15 eV from measured ones on average, but the seven deeper than 0.1 eV were 0.4 off and the worst 1.4; formation energies were 0.5 eV off for Schottky and Frenkel pairs, nearly all in halides, and a like calculation of neutral oxygen vacancies was 0.8 eV off."}}, "run_times": {"this_property": ["Our DFT code, r²SCAN single point (11 atoms, 40 k-points): 10 s on 4 vCPUs (Intel Xeon).", "Our DFT code, HSE06 single point with band energies (11 atoms, 36 k-points, bands at 4 k-points): 73 s on 16 vCPUs (Intel Xeon).", "Our DFT code, r²SCAN single point with band energies (11 atoms, 96 k-points, bands at 4 k-points): 18 s on 4 vCPUs (Intel Xeon).", "Our DFT code, r²SCAN DFPT Γ-point phonons, permittivity and Born charges with their ground state (11 atoms, 64 k-points, further k-points of its own for the field's response): 59 s on 16 vCPUs (Intel Xeon).", "pydefect, finite-size charge corrections, 13 runs: 2 to 3 s each on 4 vCPUs (AMD EPYC), summing to 34 s.", "Its runs, timed or not, include those on the perfect crystal, and any on an element, but not those behind its hull of competing phases."]}}